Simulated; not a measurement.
{"film": "Pt", "face": "Pt(111)", "precursor": "Pt(acac)2", "co_reactants": ["N2H4"], "abbreviations": {"Hacac": "acetylacetone (enol), C5H8O2", "acac": "acetylacetonate, C5H7O2"}, "about": "A calculated cycle of thermal atomic layer deposition (ALD), in growth on one face of the film itself, so it says nothing of nucleation on another material. Its values are calculated, and use a measurement only where they say so. The precursor and the process may never have been tried, and volatility wasn't calculated. * marks an adsorbed species, (g) a gas and (s) a solid. Formulas show which atoms are joined, and no multiple bonds.", "caveat": "In rev-vdW-DF2's tests of this slab with Cl, CO and an adatom, a finer k-mesh than the energies' moved an energy of adsorption by up to 0.02 eV (1.5%), a wider cell (where the site was the same) by 0.03 eV (1.7%), and more held layers by 0.04 eV (2.7%), where the percentages are of those energies' mean size.", "series": ["Thermal ALD on Pt(111) with N2H4, in which the metal's precursor changes", "Thermal ALD on Pt(111) from Pt(acac)2, in which the co-reactant changes", "Thermal ALD from Pt(acac)2 and N2H4, in which the film or its face changes"], "conditions": "Pt(acac)2 at 10 Pa for 2 s, then N2H4 at 100 Pa for 10 s, each followed by 5 s in vacuum.", "method": {"slab": "The slab was cut from the crystal at rev-vdW-DF2's lattice (a = 3.954 Å), and is 6.8 Å thick, with its lowest 50% of atoms held.", "dft": "Plane-wave PAW DFT in our DFT code. Each adsorbed fragment and each step was calculated alone on a slab about 11 to 14 Å wide. Learned potentials proposed poses and paths, and rev-vdW-DF2 gave the structures and the adsorbates' harmonic vibrations. r²SCAN+rVV10, optB88-vdW and RPBE are single points on those. optB88-vdW is close kin to rev-vdW-DF2, so their agreement shows little. RPBE has no dispersion, and can leave a molecule unbound on those structures, which acts as a false barrier to its landing, so its kinetics means little for bulky precursors.", "network": "The steps were listed by rule: the loss of each ligand, the scissions of small fragments, chosen transfers of H and of ligands, and the ways to volatile products. A step outside that list may be faster. A metal complex or silane that any of our cycles doses is taken only in the pose in which it lands, even where a step makes it on the face. Some have a form that is lower by 0.2 to about 2 eV, so such a step can be far too slow. A larger ligand breaks down only by the one or two routes that a rough search with the learned potential PET-MAD found easiest, and takes H in one order. That choice matters: for one Ru precursor, adding other cycles' carbon fragments cut the growth 7 to 600 times, and the precursor's own deposition thousands of times.", "rates": "Harmonic transition-state theory, on the adsorbates' own modes less a saddle's lowest, with those under 50 cm⁻¹ raised to that, and ideal gases with their full entropy. There's no tunnelling, and equivalent paths count once. Diffusion and a molecule's landing in its adsorbed state are assumed to have no barrier. An atom joins or leaves a solid, with no barrier, as a bare adatom. On a flat face a lone one usually lies well above the solid, so the last ligand may leave more easily at a real step or island. A metal atom can also do so with one of the face's O, as at a kink, and in a further run with one halogen. Either can give etching, which may or may not be real. Where DFT's layers of a compound film's own elements, or of Al or Zn, gather into islands, atoms also pass straight between those and the solids, which can speed etching as well as growth, though a step's values are a lone adatom's. Other atoms first have to leave theirs.", "simulation": "Our own mean-field rate equations, with 15 sites a nm² and nothing fitted to measurements, ran from the clean face for up to 100 cycles. Residues can go on building up for thousands, so even a growth that isn't marked as still changing may later fall, or stop. By-products never return, one with a metal, Si or B but no C or H leaves no faster than its vapour pressure in that functional allows (where it isn't also a reactant, and the calculated solids and 100 Pa of O2 can make it up; RPBE's is often many powers of ten above the others', and can give false etching), and the face keeps its structure. In a cycle, residues stay on top and block the face, and a solid that their chemical potentials favour is only noted. The precursor was also run by itself, on the steps that all its cycles on this face share, and once more with its metal's carbides, nitrides, oxides and phosphides free to grow and one atomic layer of the film within reach. Any carbon of its own can also become graphite, with no barrier, in a third such run, and in no other. In those three its own O, and its N except on a nitride, are crowded as its other fragments are. No other solid has a surface of its own, so the model can miss the growth of an oxide that ends a real window. The cycles ended sooner only where they repeated exactly, or were very slow to integrate. Any others are marked as still changing if their deposit varied by over 5% plus 0.005 atoms a nm² in the last 30, unless they swing. A swing's mean can depend on the time steps. Bare foreign adatoms that are under 1e-20 a site name no solid, unless the face also holds islands of them, or bare carbon chains.", "crowding": "A fragment's binding weakens as in DFT's layers of it, or of one with the same two or more atoms other than H, and steeply beyond the densest, which a small cell can make too sharp for a large ligand. Any other, and NH3, is raised by the layer's spreading pressure times its van der Waals footprint, and if it's volatile by at most its binding. Any attraction in DFT's layers is left out, unless single atoms gather into islands. A gas with a calculated vapour pressure counts as volatile above 1e-4 Pa, a sharp switch that can itself start or stop the growth. Only this cycle's own layers lend their curves, so another cycle on this face may crowd the same fragment differently. A molecule that may lie on top of the layer takes almost no room, so one that evaporates slowly can pile up past a layer. A metal complex's saddle is raised as its reactants are, and any other by the mean of its two sides. There are no hydrogen bonds between unlike species, so NH3 and H2O are hindered too much. In 5678 of our rev-vdW-DF2 calculations of a fragment or a saddle in a layer of another, made after this rule was chosen, the mean rise was 0.52 eV, and 0.80 eV by this rule, whose mean error was 0.50 eV (77% of the rises' mean size). 40% of those layers were of O, CO, Cl or F, and 75% on pure metals. A full layer can jam, since a step's products need their whole size in it, which can give a false lack of growth. Growth can be very sensitive to those sizes: making one residue 7% smaller cut one cycle's a hundredfold, and giving fragments that differ only in H their own sizes, in place of one, moved some onsets by over 200 K, in several functionals alike. The model also assumes that H crowds only H, that bare metal atoms crowd only each other, that a co-reactant's own O, N, halogen, Si, B, Al or Zn species crowd only each other (but for O beside a halide or oxide precursor), and that all the rest crowd each other. In DFT's layers those groups do crowd each other. The assumption stands in for a real layer's defects and for reactions on top of it, so the groups' amounts can add up to more than a real face holds. One further run has a single group. Where a layer was calculated in two cells, and its lone fragment binds more strongly in the wider one than in the narrower, that gain is left out, as is any smaller repulsion."}, "checks_against_measurements": ["This model missed our pass mark against published processes (70% of each outcome right, and temperatures within 50 K, better than guessing their median and 75% in order). So did an earlier version, whose cases guided its changes. It ran at its own doses, on flat faces, and is fitted to no case, but wasn't built blind to any. Growth counted, self-limited or not, at any temperature that the paper tried, unless one foreign solid stayed favoured. The figures are rev-vdW-DF2's. Its new cases are too few for a pass. Of 6 processes that grew the metal, it grew it in 3, but all of those are just old cases with one more dose. In 6 that grew an oxide or a nitride, it grew no metal, but nothing else either. For 7 precursors, its temperatures of decomposition were a mean 219 K from the published ones (42% of the absolute temperature; +162 K with its sign), or 120 K (23%; +40 K) if their carbon can become graphite, against 85 K for guessing their median. Many of the published ones are only upper bounds, and one is disputed. On the old cases, which are no test of the changes, it grew the metal in 19 of the 24 that did (RPBE in 4, and rev-vdW-DF2 in 2 if every adsorbate crowds every other), and wrongly in 3 of the 11 that didn't. It was off by 78 K (16%; +58 K) in 18 lowest reported temperatures of growth, against 47 K for guessing, and by 267 K (50%; +255 K) in 8 of decomposition, or 126 K (24%; +37 K) with graphite, against 86 K. Temperatures outside 50 to 650 °C count as those ends, and without graphite 9 of the 15 precursors didn't decompose below 650 °C. Most of the processes that grew the metal burn the ligands of Ru, Rh or Ir, and none confirms the model's growth from a chloride, or of a silicide or an aluminide.", "The model also missed our pass mark on published processes for Co, Cu, Ni, Pt, W and four nitrides, with no silicide or aluminide among them. They were listed beforehand, but the model was then changed after runs on closely related cycles, and a few weren't calculated. In rev-vdW-DF2 it grew the metal in 13 of 15 that did (7 if every adsorbate crowds every other, and 4 in RPBE), though two of those were only a Cu precursor's own decomposition. The count stayed at 13 until more of nitrogen's steps were added, which made it 14, but that came after these results had been seen, so the gain is no test. It grew the metal in just 2 of 12 more that had been set aside as poorer tests. It grew a conducting nitride in 2 of 10 that did, and only from 450 °C. Of 28 that gave an oxide, another nitride or nothing, it wrongly grew the conductor in 11 (4 with that crowding), and nothing in 14. With O₂ or O₃ as the only co-reactant, all 12 processes of Co, Cu, Ni and W really gave oxides, but it gave the metal in 7. It was off by a mean 122 K (23% of the absolute temperature; +89 K with its sign) in 11 lowest reported temperatures of growth, most of all on the nitrides, against 79 K for guessing their median. In 11 temperatures of decomposition, many only bounds and none on Cu or Ni, it was off by 264 K (51%; +264 K), or 135 K (26%; +84 K) with graphite, against 66 K. Those figures count as 650 °C the 2 that didn't grow below that, and the 7 that didn't decompose (1 with graphite).", "Against the tabulated enthalpies of 26 whole reactions of 12 precursors (halides, carbonyls and RuO₄), for each molecule of precursor, the mean absolute error was 1.57 eV (47% of the mean size) in rev-vdW-DF2, 1.59 (47%) in r²SCAN+rVV10, 1.94 (57%) in optB88-vdW and 1.76 (52%) in RPBE. Every one was too far uphill in every method, so the methods' spread doesn't show this error. VASP repeated three of them in all but RPBE, and was a further 0.05 to 0.36 eV uphill (2% to 13% of the error). In rev-vdW-DF2, 93 differences between them of over 0.3 eV (5.1 on average) were 15% off, and 95% had the right sign. So rev-vdW-DF2 missed our pass mark (0.5 eV and 15%). For 3 that burn two precursors' ligands, the mean absolute error was 5.53 eV (8.9% of the mean size) in rev-vdW-DF2, 4.46 (7.1%) in r²SCAN+rVV10, 5.67 (9.1%) in optB88-vdW and 4.88 (7.8%) in RPBE. So rev-vdW-DF2 missed our pass mark (the same).", "Against 15 barriers of small molecules on Ru, Rh, Ir and NiAl, derived from measurements (three are those of functionals that match molecular beams, one of them RPBE), the mean absolute error was 0.41 eV (46% of the mean size) in rev-vdW-DF2, 0.50 (55%) in r²SCAN+rVV10, 0.35 (39%) in optB88-vdW and 0.16 (18%) in RPBE. On average rev-vdW-DF2 put the 7 from the gas 0.56 eV (77%) too low, the 5 splittings on the surface 0.29 eV (31%) too low and the 3 recombinations 0.28 eV (22%) too high. In rev-vdW-DF2, 29 differences between them of over 0.2 eV (0.87 on average) were 58% off, and 86% had the right sign. So rev-vdW-DF2 missed our pass mark (0.2 eV and 25%, with differences under 50% off and 85% right in sign). RPBE met it. Trends between faces are barely tested. No measured case had a halogen, a precursor or a large ligand, or was on Mo or a silicide.", "Against 9 binding energies of H, O and small molecules on Ru, Rh and Ir, derived from measurements, the mean absolute error was 0.33 eV (29% of the mean size) in rev-vdW-DF2, 0.49 (43%) in r²SCAN+rVV10, 0.33 (29%) in optB88-vdW and 0.29 (25%) in RPBE. In rev-vdW-DF2, all of them were too strong. RPBE's error is mostly that of NH₃ and two alkanes, which it binds too weakly or not at all. In rev-vdW-DF2, 7 differences between them of over 0.2 eV (0.61 on average) were 25% off, and 100% had the right sign. So rev-vdW-DF2 missed our pass mark (0.2 eV and 25%, with differences under 50% off and 85% right in sign). Trends between faces are barely tested. No measured case had a halogen, a precursor or a large ligand, or was on Mo or a compound."], "this_network": {"fragments": 63, "steps": {"with a saddle": 94, "with no saddle on their lowest proposed path": 2, "with an estimated top": 2, "left out for want of a value": 1}, "layers": 17, "left_out": ["CH3OH* → CH3* + OH*"]}, "how_steps_are_given": "Each functional's list is the reaction energy and the barrier (electronic, in eV), and log10 of the rate constant per second at 200, 300 and 400 °C. All are for the bare face, and count from reactants that lie apart, so crowding changes them. A rate is the constant times each reactant's coverage, and a landing's is for one site at its dose's pressure. The bonds and the prefactor are rev-vdW-DF2's, and the prefactor goes with the electronic barrier at 300 °C. The lists of fastest steps rank only scissions, chosen transfers and desorption, and not additions or most other reverse steps, which may be faster.", "cycle": {"simulation": "rev-vdW-DF2's at 375 °C", "outcome": "self-limited growth", "its last cycle's balance for each Pt atom, to two figures, without traces but with side reactions, which an endless supply of gas can make huge": "Pt(acac)2(g) + 910000 N2H4(g) → Pt(s) + 0.32 Hacac(g) + 0.046 C2H4(g) + 82000 NHNH(g) + 4.8 HCN(g) + 3.4 CO(g) + 1.7e+06 H2(g) + 820000 N2(g) + 16000 NH3(g)", "route": "One closed route along that cycle's net flows, for one unit of Pt. Others run beside it, so its net reaction needn't be the balance.", "net": {"reaction": "Pt(acac)2(g) + 6 N2H4(g) → Pt(s) + 6 HCN(g) + 4 CO(g) + 7 H2(g) + 6 NH3(g)", "electronic energy, and free energy at 200, 300 and 400 °C with each gas at 1 bar, in eV": {"rev-vdW-DF2": [6.64, -6.91, -9.22, -11.54], "r²SCAN+rVV10": [7.75, -5.79, -8.1, -10.43], "optB88-vdW": [5.9, -7.65, -9.96, -12.28], "RPBE": [4.24, -9.31, -11.62, -13.94]}, "agreement": "The functionals agree on the sign at 300 °C, where they differ by up to 3.52 eV, or 36% of its mean size.", "by_other_methods": {"about": "Enthalpy at 298 K, partly from measurement. The gases and the solid's free atoms are in each method, in Gaussians, with rev-vdW-DF2's vibrations. The atoms condense by their elements' measured enthalpies of sublimation (CRC Handbook, 2000), and a compound forms from its elements in rev-vdW-DF2. It has no spin–orbit coupling, whose lowering of a heavy atom would put deposition further downhill. No rate or simulation uses it. Against the tabulated enthalpies of 12 reductions of gaseous halides and oxides by H₂, the mean absolute error was 0.46 eV (20% of the mean size) in ωB97M-V, 0.55 (23%) in ωB97M(2) and 0.35 (15%) in CCSD(T). So ωB97M-V missed our pass mark (0.5 eV and 15%). On the 26 reactions by which the slabs' methods were checked, the mean absolute error was 0.72 eV (21% of the mean size) in ωB97M-V, 0.85 (25%) in ωB97M(2) and 0.32 (9.4%) in CCSD(T). On the 3 that burn ligands, the mean absolute error was 1.68 eV (2.7% of the mean size) in ωB97M-V, 1.68 (2.7%) in ωB97M(2) and 0.32 (2.1%) in CCSD(T) (on the 1 that gave a value). No scored case had Rh or Ir.", "enthalpy_at_25_°C_eV": {"CCSD(T)": 0.76, "ωB97M-V": 2.0, "ωB97M(2)": 1.54}}}, "doses": [{"dose": "Pt(acac)2", "sum": "Pt(acac)2(g) + 6 N* → Pt(s) + 6 HCN(g) + 4 CO(g) + 4 H2(g)", "steps": [{"step": "Pt(acac)2(g) → Pt(acac)2*", "rev-vdW-DF2": [-2.47, 0.0, 3.6, 3.6, 3.5], "r²SCAN+rVV10": [-3.2, 0.0, 3.6, 3.6, 3.5], "optB88-vdW": [-2.62, 0.0, 3.6, 3.6, 3.5], "RPBE": [0.64, 0.64, -11.1, -9.8, -8.8]}, {"step": "Pt(acac)2* → Pt(CH3C(O)CHC(CH2)O)(acac)* + H*", "rev-vdW-DF2": [-0.35, 0.69, 6.0, 7.0, 7.7], "r²SCAN+rVV10": [-0.57, 0.59, 7.0, 7.9, 8.5], "optB88-vdW": [-0.18, 0.86, 4.1, 5.5, 6.5], "RPBE": [0.06, 1.07, 1.9, 3.7, 4.9], "bonds_at_the_saddle": "C–H 1.46 Å", "log10_prefactor": 13.1}, {"step": "Pt(CH3C(O)CHC(CH2)O)(acac)* → Pt(acac)* + CH3C(O)CHC(CH2)O*", "note": "Its top is the highest of several saddles.", "rev-vdW-DF2": [0.57, 1.1, 4.0, 6.0, 7.4], "r²SCAN+rVV10": [0.66, 1.15, 3.4, 5.5, 7.0], "optB88-vdW": [0.58, 1.09, 4.1, 6.1, 7.5], "RPBE": [-0.47, 0.61, 9.2, 10.3, 11.1], "bonds_at_the_saddle": "Pt–O 3.10 Å", "log10_prefactor": 15.7}, {"step": "Pt(acac)* → Pt* + acac*", "rev-vdW-DF2": [0.57, 0.83, 4.2, 5.7, 6.7], "r²SCAN+rVV10": [0.36, 0.67, 5.9, 7.1, 7.9], "optB88-vdW": [0.7, 0.85, 3.9, 5.5, 6.5], "RPBE": [1.42, 1.49, -3.0, -0.4, 1.5], "bonds_at_the_saddle": "Pt–O 3.33 Å", "log10_prefactor": 12.9}, {"step": "acac* → CH3C(O)CHC(CH2)O* + H*", "rev-vdW-DF2": [-0.26, 0.74, 6.9, 8.1, 8.9], "r²SCAN+rVV10": [-0.45, 0.66, 7.8, 8.8, 9.5], "optB88-vdW": [-0.17, 0.82, 6.1, 7.4, 8.3], "RPBE": [-0.11, 0.92, 5.0, 6.5, 7.5], "bonds_at_the_saddle": "C–H 1.43 Å", "log10_prefactor": 14.5}, {"step": "CH3C(O)CHC(CH2)O* → CH2C(O)CHC(CH2)O* + H*", "times": "2", "rev-vdW-DF2": [-0.08, 0.82, 5.0, 6.2, 7.1], "r²SCAN+rVV10": [-0.27, 0.74, 5.9, 7.0, 7.8], "optB88-vdW": [0.04, 0.94, 3.7, 5.2, 6.2], "RPBE": [0.34, 1.2, 0.9, 2.9, 4.3], "bonds_at_the_saddle": "C–H 1.45 Å", "log10_prefactor": 13.4}, {"step": "CH2C(O)CHC(CH2)O* → CH2C(O)CHC(CH)O* + H*", "times": "2", "rev-vdW-DF2": [0.14, 0.85, 5.7, 7.0, 8.0], "r²SCAN+rVV10": [0.17, 0.95, 4.7, 6.2, 7.4], "optB88-vdW": [0.23, 0.93, 4.9, 6.4, 7.5], "RPBE": [-0.01, 0.68, 7.5, 8.6, 9.4], "bonds_at_the_saddle": "C–H 1.53 Å", "log10_prefactor": 14.6}, {"step": "CH2C(O)CHC(CH)O* → CH2C(O)CHCO* + CH*", "times": "2", "rev-vdW-DF2": [-0.7, 0.82, 5.0, 6.4, 7.4], "r²SCAN+rVV10": [-0.83, 0.81, 5.1, 6.5, 7.5], "optB88-vdW": [-0.67, 0.91, 4.1, 5.6, 6.8], "RPBE": [-0.7, 0.93, 3.8, 5.4, 6.5], "bonds_at_the_saddle": "C–C 1.84 Å", "log10_prefactor": 13.6}, {"step": "CH2C(O)CHCO* → CH2C(CH)O* + CO*", "times": "2", "rev-vdW-DF2": [-0.48, 0.91, 5.0, 6.7, 7.9], "r²SCAN+rVV10": [-0.47, 1.04, 3.7, 5.6, 6.9], "optB88-vdW": [-0.45, 0.88, 5.4, 7.0, 8.1], "RPBE": [-0.73, 0.64, 7.9, 9.1, 9.9], "bonds_at_the_saddle": "C–C 2.17 Å", "log10_prefactor": 14.7}, {"step": "CH2C(CH)O* → CH2C(C)O* + H*", "times": "2", "rev-vdW-DF2": [-0.04, 0.49, 9.2, 9.9, 10.4], "r²SCAN+rVV10": [-0.17, 0.42, 10.0, 10.6, 11.0], "optB88-vdW": [0.06, 0.59, 8.1, 9.0, 9.6], "RPBE": [0.03, 0.58, 8.2, 9.1, 9.7], "bonds_at_the_saddle": "C–H 1.48 Å", "log10_prefactor": 14.2}, {"step": "CH2C(C)O* → CH2CO* + C*", "times": "2", "rev-vdW-DF2": [-0.34, 0.68, 6.0, 7.3, 8.1], "r²SCAN+rVV10": [-0.52, 0.62, 6.6, 7.7, 8.5], "optB88-vdW": [-0.31, 0.73, 5.4, 6.7, 7.7], "RPBE": [-0.22, 0.82, 4.5, 6.0, 7.1], "bonds_at_the_saddle": "C–C 1.99 Å", "log10_prefactor": 13.2}, {"step": "CH2CO* → CHCO* + H*", "times": "2", "rev-vdW-DF2": [-0.06, 0.71, 6.5, 7.6, 8.4], "r²SCAN+rVV10": [-0.18, 0.64, 7.2, 8.2, 8.9], "optB88-vdW": [0.07, 0.83, 5.2, 6.5, 7.5], "RPBE": [0.08, 0.85, 5.0, 6.4, 7.4], "bonds_at_the_saddle": "C–H 1.49 Å", "log10_prefactor": 13.8}, {"step": "CHCO* → CO* + CH*", "times": "2", "rev-vdW-DF2": [-1.0, 0.75, 6.0, 7.4, 8.3], "r²SCAN+rVV10": [-1.16, 0.69, 6.7, 7.9, 8.8], "optB88-vdW": [-0.95, 0.79, 5.6, 7.0, 8.0], "RPBE": [-0.95, 0.76, 5.9, 7.3, 8.2], "bonds_at_the_saddle": "C–C 1.87 Å", "log10_prefactor": 13.9}, {"step": "CO* → CO(g)", "times": "4", "rev-vdW-DF2": [1.92, 1.92, -3.7, -0.2, 2.2], "r²SCAN+rVV10": [2.15, 2.15, -6.1, -2.2, 0.5], "optB88-vdW": [1.82, 1.82, -2.6, 0.7, 2.9], "RPBE": [1.41, 1.41, 1.8, 4.3, 6.0], "log10_prefactor": 16.7}, {"step": "CH* → C* + H*", "times": "4", "rev-vdW-DF2": [0.46, 1.2, 1.6, 3.6, 5.1], "r²SCAN+rVV10": [0.29, 1.1, 2.6, 4.5, 5.8], "optB88-vdW": [0.55, 1.3, 0.5, 2.8, 4.4], "RPBE": [0.61, 1.36, -0.1, 2.2, 3.9], "bonds_at_the_saddle": "C–H 1.54 Å", "log10_prefactor": 14.2}, {"step": "C* + N* → CN*", "times": "6", "rev-vdW-DF2": [0.15, 1.71, -4.8, -1.7, 0.5], "r²SCAN+rVV10": [0.35, 1.79, -5.7, -2.4, -0.1], "optB88-vdW": [0.03, 1.73, -5.1, -1.9, 0.4], "RPBE": [-0.08, 1.77, -5.5, -2.2, 0.1], "bonds_at_the_saddle": "C–N 1.68 Å", "log10_prefactor": 13.3}, {"step": "CN* + H* → HCN*", "times": "6", "rev-vdW-DF2": [-0.1, 0.88, 3.5, 5.2, 6.4], "r²SCAN+rVV10": [0.1, 0.98, 2.4, 4.3, 5.6], "optB88-vdW": [-0.22, 0.86, 3.7, 5.4, 6.5], "RPBE": [-0.24, 0.85, 3.8, 5.4, 6.5], "bonds_at_the_saddle": "C–H 1.35 Å", "log10_prefactor": 12.9}, {"step": "HCN* → HCN(g)", "times": "6", "rev-vdW-DF2": [1.12, 1.12, 5.1, 7.1, 8.5], "r²SCAN+rVV10": [1.36, 1.36, 2.6, 5.0, 6.7], "optB88-vdW": [1.07, 1.07, 5.7, 7.6, 8.9], "RPBE": [0.47, 0.47, 12.1, 12.8, 13.1], "log10_prefactor": 17.0}, {"step": "2 H* → H2*, with no saddle by assumption", "times": "4", "note": "Many starts of H2* fell apart as they relaxed on the learned potential PET-MAD, so the simulation lets it split and rejoin with no saddle, beside any path that has one. DFT didn't test that.", "reaction_energy_eV": {"rev-vdW-DF2": 0.86, "r²SCAN+rVV10": 1.13, "optB88-vdW": 0.69, "RPBE": 0.65}}, {"step": "H2* → H2(g)", "times": "4", "rev-vdW-DF2": [0.06, 0.06, 11.6, 11.6, 11.5], "r²SCAN+rVV10": [0.08, 0.08, 11.4, 11.4, 11.3], "optB88-vdW": [0.07, 0.07, 11.5, 11.5, 11.4], "RPBE": [-0.04, 0.0, 12.7, 12.4, 12.3], "log10_prefactor": 12.1}, {"step": "Pt* → Pt(s)", "reaction_energy_eV": {"rev-vdW-DF2": -1.16, "r²SCAN+rVV10": -1.13, "optB88-vdW": -1.11, "RPBE": -1.03}}]}, {"dose": "N2H4", "sum": "6 N2H4(g) → 3 H2(g) + 6 NH3(g) + 6 N*", "steps": [{"step": "N2H4(g) → N2H4*", "times": "6", "rev-vdW-DF2": [-1.53, 0.0, 5.2, 5.1, 5.1], "r²SCAN+rVV10": [-1.74, 0.0, 5.2, 5.1, 5.1], "optB88-vdW": [-1.52, 0.0, 5.2, 5.1, 5.1], "RPBE": [-0.76, 0.0, 5.2, 5.1, 5.1]}, {"step": "N2H4* → NH2NH* + H*", "times": "6", "rev-vdW-DF2": [-0.03, 0.79, 5.1, 6.2, 7.0], "r²SCAN+rVV10": [-0.27, 0.74, 5.5, 6.6, 7.4], "optB88-vdW": [0.11, 0.86, 4.3, 5.6, 6.5], "RPBE": [0.37, 1.05, 2.3, 3.9, 5.1], "bonds_at_the_saddle": "N–H 1.57 Å", "log10_prefactor": 13.1}, {"step": "NH2NH* → NH2* + NH*", "times": "6", "rev-vdW-DF2": [-0.77, 0.95, 5.2, 6.8, 8.0], "r²SCAN+rVV10": [-0.89, 1.06, 4.0, 5.8, 7.1], "optB88-vdW": [-0.76, 0.91, 5.6, 7.2, 8.3], "RPBE": [-0.72, 0.89, 5.8, 7.3, 8.4], "bonds_at_the_saddle": "N–N 2.36 Å", "log10_prefactor": 15.2}, {"step": "NH2* + NH* → NH3* + N*", "times": "6", "rev-vdW-DF2": [-0.21, 0.96, 4.4, 6.0, 7.1], "r²SCAN+rVV10": [-0.16, 1.11, 2.9, 4.7, 6.0], "optB88-vdW": [-0.23, 0.93, 4.8, 6.3, 7.4], "RPBE": [-0.38, 0.83, 5.8, 7.2, 8.1], "bonds_at_the_saddle": "N–H 1.17 Å, N–H 1.57 Å", "log10_prefactor": 14.5}, {"step": "NH3* → NH3(g)", "times": "6", "rev-vdW-DF2": [1.19, 1.19, 3.8, 5.8, 7.1], "r²SCAN+rVV10": [1.36, 1.36, 2.0, 4.2, 5.8], "optB88-vdW": [1.17, 1.17, 4.1, 6.0, 7.3], "RPBE": [0.62, 0.62, 9.9, 10.8, 11.4], "log10_prefactor": 16.2}, {"step": "2 H* → H2*, with no saddle by assumption", "times": "3", "values": "as above"}, {"step": "H2* → H2(g)", "times": "3", "values": "as above"}]}]}, "competing_reactions": {"fastest_steps_of_each_reactant_and_ligand": {"Pt(acac)2*": [{"step": "Pt(acac)2* → Pt(CH3C(O)CHC(CH2)O)(acac)* + H*", "values": "as above"}, {"step": "Pt(acac)2* → Pt(acac)* + acac*", "note": "Its top is the highest of several saddles.", "rev-vdW-DF2": [0.47, 1.03, 4.3, 6.1, 7.5], "r²SCAN+rVV10": [0.54, 1.06, 3.9, 5.8, 7.2], "optB88-vdW": [0.58, 1.06, 4.0, 5.9, 7.3], "RPBE": [-0.31, 0.65, 8.4, 9.5, 10.3], "bonds_at_the_saddle": "Pt–O 3.32 Å", "log10_prefactor": 15.2}, {"step": "Pt(acac)2* + H* → Pt(acac)* + Hacac*", "note": "Its top is the highest of several saddles.", "rev-vdW-DF2": [0.18, -1.5, 0.9, 2.6], "r²SCAN+rVV10": [0.35, 1.47, -2.9, -0.3, 1.6], "optB88-vdW": [0.24, 1.39, -2.1, 0.4, 2.2], "RPBE": [-0.61, 1.58, -4.1, -1.2, 0.8], "bonds_at_the_saddle": "Pt–O 2.02 Å, O–H 1.28 Å", "log10_prefactor": 12.7}, {"step": "Pt(acac)2* → Pt(acac)2(g)", "rev-vdW-DF2": [2.47, 2.47, -5.4, -0.9, 2.2], "r²SCAN+rVV10": [3.2, 3.2, -13.3, -7.4, -3.3], "optB88-vdW": [2.62, 2.62, -7.1, -2.2, 1.1], "RPBE": [-0.64, 0.0, 13.0, 13.1, 13.1], "log10_prefactor": 20.8}], "N2H4*": [{"step": "acac* + N2H4* → Hacac* + NH2NH*", "rev-vdW-DF2": [-0.33, 0.13, 11.5, 11.5, 11.5], "r²SCAN+rVV10": [-0.45, 0.15, 11.2, 11.3, 11.3], "optB88-vdW": [-0.23, 0.13, 11.5, 11.5, 11.5], "RPBE": [0.07, 0.44, 8.2, 8.8, 9.2], "bonds_at_the_saddle": "N–H 1.25 Å, O–H 1.25 Å", "log10_prefactor": 12.6}, {"step": "N2H4* → 2 NH2*", "note": "Its top isn't a converged saddle, but is held where a learned potential's was.", "rev-vdW-DF2": [-0.7, 0.58, 7.0, 7.9, 8.5], "r²SCAN+rVV10": [-0.93, 0.61, 6.6, 7.6, 8.3], "optB88-vdW": [-0.64, 0.59, 6.9, 7.8, 8.5], "RPBE": [-0.38, 0.77, 4.9, 6.2, 7.1], "log10_prefactor": 13.0}, {"step": "N2H4* → NH2NH* + H*", "values": "as above"}, {"step": "N2H4* → N2H4(g)", "rev-vdW-DF2": [1.53, 1.53, 0.9, 3.6, 5.4], "r²SCAN+rVV10": [1.74, 1.74, -1.3, 1.7, 3.8], "optB88-vdW": [1.52, 1.52, 1.1, 3.7, 5.5], "RPBE": [0.76, 0.76, 9.1, 10.3, 11.1], "log10_prefactor": 17.0}], "acac*": [{"step": "acac* + N2H4* → Hacac* + NH2NH*", "values": "as above"}, {"step": "acac* → CH3C(O)CHC(CH2)O* + H*", "values": "as above"}]}, "the_precursor_alone": {"about": "One dose and purge of the precursor on the clean face at 400 °C, in rev-vdW-DF2's simulation.", "gases_given_off_less_taken_up_per_nm2": {"H2(g)": 4.8, "CO(g)": 3.0, "Pt(acac)2(g)": -0.98, "Hacac(g)": 0.47, "C2H2(g)": 0.12}, "left_on_each_nm2": {"C*": 3.9, "C2*": 0.11}, "one_of_its_routes": "Pt(acac)2(g) → Pt(s) + 7/4 Hacac(g) + 1/2 CO(g) + 3/4 C*", "steps": [{"step": "Pt(acac)2(g) → Pt(acac)2*", "values": "as above"}, {"step": "Pt(acac)2* → Pt(CH3C(O)CHC(CH2)O)(acac)* + H*", "times": "1/4", "values": "as above"}, {"step": "Pt(CH3C(O)CHC(CH2)O)(acac)* → Pt(acac)* + CH3C(O)CHC(CH2)O*", "times": "1/4", "values": "as above"}, {"step": "Pt(acac)2* → Pt(acac)* + acac*", "times": "3/4", "values": "as above"}, {"step": "Pt(acac)* → Pt* + acac*", "values": "as above"}, {"step": "CH3C(O)CHC(CH2)O* → CH2C(O)CHC(CH2)O* + H*", "times": "1/4", "values": "as above"}, {"step": "CH2C(O)CHC(CH2)O* → CH2C(O)CHC(CH)O* + H*", "times": "1/4", "values": "as above"}, {"step": "CH2C(O)CHC(CH)O* → CH2C(O)CHCO* + CH*", "times": "1/4", "values": "as above"}, {"step": "CH2C(O)CHCO* → CH2C(CH)O* + CO*", "times": "1/4", "values": "as above"}, {"step": "CH2C(CH)O* → CH2C(C)O* + H*", "times": "1/4", "values": "as above"}, {"step": "CH2C(C)O* → CH2CO* + C*", "times": "1/4", "values": "as above"}, {"step": "CH2CO* → CHCO* + H*", "times": "1/4", "values": "as above"}, {"step": "CHCO* → CO* + CH*", "times": "1/4", "values": "as above"}, {"step": "CO* → CO(g)", "times": "1/2", "values": "as above"}, {"step": "CH* → C* + H*", "times": "1/2", "values": "as above"}, {"step": "acac* + H* → Hacac*", "times": "7/4", "rev-vdW-DF2": [-0.29, 0.36, 10.2, 10.9, 11.4], "r²SCAN+rVV10": [-0.18, 0.54, 8.2, 9.3, 10.0], "optB88-vdW": [-0.33, 0.27, 11.2, 11.7, 12.0], "RPBE": [-0.3, 0.14, 12.5, 12.8, 13.0], "bonds_at_the_saddle": "O–H 1.31 Å", "log10_prefactor": 14.0}, {"step": "Hacac* → Hacac(g)", "times": "7/4", "rev-vdW-DF2": [1.22, 1.22, 6.8, 8.9, 10.4], "r²SCAN+rVV10": [1.67, 1.67, 2.0, 5.0, 7.0], "optB88-vdW": [1.22, 1.22, 6.8, 8.9, 10.4], "RPBE": [-0.52, 0.0, 13.0, 13.1, 13.1], "log10_prefactor": 19.6}, {"step": "Pt* → Pt(s)", "values": "as above"}]}, "by_thermodynamics": {"about": "Each reactant's most favourable overall reaction by itself or with the film, whatever its rate, among the calculated solids and this network's gases, by rev-vdW-DF2's free energy at 300 °C.", "Pt(acac)2": {"reaction": "Pt(acac)2(g) → Pt(s) + 9/2 C(s) + 2 CO2(g) + 7/2 CH4(g)", "electronic energy, and free energy at 200, 300 and 400 °C with each gas at 1 bar, in eV": {"rev-vdW-DF2": [-3.86, -6.95, -7.52, -8.09], "r²SCAN+rVV10": [-3.88, -6.97, -7.55, -8.11], "optB88-vdW": [-3.83, -6.92, -7.5, -8.06], "RPBE": [-3.96, -7.05, -7.63, -8.19]}, "agreement": "The functionals agree on the sign at 300 °C, where they differ by up to 0.13 eV, or 2% of its mean size."}, "N2H4": {"reaction": "N2H4(g) → 2 H2(g) + N2(g)", "electronic energy, and free energy at 200, 300 and 400 °C with each gas at 1 bar, in eV": {"rev-vdW-DF2": [-0.21, -1.88, -2.13, -2.38], "r²SCAN+rVV10": [-0.06, -1.73, -1.98, -2.23], "optB88-vdW": [-0.34, -2.0, -2.25, -2.51], "RPBE": [-0.4, -2.07, -2.32, -2.57]}, "agreement": "The functionals agree on the sign at 300 °C, where they differ by up to 0.34 eV, or 16% of its mean size."}}, "decomposition_in_the_gas": {"method": "Single points in Gaussian bases in our DFT code, on PBE0-D3(BJ) structures, for the single steps that a search with the learned potential OrbMol-v2 found likeliest. Saddles have transition-state theory's rates, and bonds that break without one a ceiling, from rejoining at every collision. The rates are for 10 Pa of the vapour in 100 Pa of N2, and are forward ones alone, so less is lost where the products rejoin. Surfaces, chains and routes of several steps aren't counted, and can be far faster. Against 5 measured rates of silanes' and aluminium alkyls' eliminations at high pressure, the rates were off by a mean factor of 18.1 in ωB97M-V, 19.8 in PBE0-D3(BJ) and 86.0 in r²SCAN-D4. As free-energy barriers, in ωB97M-V, 8 differences between them of over 0.2 eV (0.68 on average) were 29% off, and 100% had the right sign. So ωB97M-V missed our pass mark (tenfold, with differences under 50% off and 85% right in sign). No transition metal's rate was checked, nor the slowing at low pressure. These rates aren't in the simulation.", "Pt(acac)2": {"fastest_at_400_°C": "Pt(acac)2 → Pt(acac)(CH3) + CH3C(O)CHCO", "log10 of a ceiling on the calculated channels' forward rate per second at 200, 300 and 400 °C": {"ωB97M-V": [-11.1, -5.2, -1.1], "PBE0-D3(BJ)": [-12.0, -6.0, -1.7], "r²SCAN-D4": [-11.6, -5.7, -1.6], "ωB97M(2)": [-12.4, -6.3, -2.0], "CCSD(T)": [-11.7, -5.7, -1.5]}}, "N2H4": {"fastest_at_400_°C": "N2H4 → 2 NH2", "doubts": ["The total lacks N2H4 → NHNH + H2, which has no rate but may be faster."], "log10 of a ceiling on the calculated channels' forward rate per second at 200, 300 and 400 °C": {"ωB97M-V": [-16.7, -11.6, -8.0], "PBE0-D3(BJ)": [-16.1, -11.1, -7.6], "r²SCAN-D4": [-13.5, -9.0, -5.9], "ωB97M(2)": [-16.8, -11.7, -8.1], "CCSD(T)": [-15.6, -10.7, -7.3]}}}}, "simulated_growth": {"about": "Simulated every 25 °C. Growth is the metal's atoms a nm² in the last cycle, and counts from 0.15. It's unlimited, as in chemical vapour deposition, if it's over 30 or if a dose of the precursor by itself still deposits over a quarter as much after 200 to 1,900 s of it, on the shared steps, which lack any traps or routes that this cycle's add. That deposit may then still be changing, by tenfold or more. What one reactant deposits otherwise is named at about that share, and etching is a net loss of the metal. Such rates assume an endless supply of gas. Self-limited growth needn't be saturated, since the cycle may clear the residues that stop a reactant by itself. A window is where growth is self-limited, the metal's share of the deposit is within 9 at.% of the film's, the precursor doesn't go on depositing with its residues, and no foreign solid is named. One is named only if it's favoured at the end of every dose (in unlimited growth, of the precursor's), among the elements and the incomplete set of compounds, nearly all binary, that were calculated. The face also has to hold over one atom a nm² of each of its foreign elements, even if only in whole ligands, so a solid may be favoured within a window too. Of several, the one that gains most for each of its atoms is named, though another may be more stable. All four functionals put every checked deposition from a halide, a carbonyl or RuO4 too far uphill, by about half of its enthalpy's mean size, so a lack of growth, or etching, may be false even where they agree.", "doubt": "The precursor's carbon has no sink in the model's main runs, so any that stays shuts the face, and limits the growth by assumption. A lack of deposition by the precursor alone, or a window's upper end, is therefore no sign that it's stable. In the other limit, if its carbon can also become graphite with no barrier, which may be too easy, the precursor alone first goes on depositing at 175 °C in rev-vdW-DF2. Only bare C atoms and chains become graphite, so any other fragments can jam the face, and delay that by over 100 K.", "rev-vdW-DF2": {"outcomes": {"50 to 100 °C": "no growth of Pt, with solid C favoured", "125 to 300 °C": "self-limited growth, with solid C favoured", "325 to 650 °C": "self-limited growth"}, "°C": [100, 150, 200, 250, 300, 350, 400], "Pt in a cycle": [0.057, 0.33, 0.4, 1.4, 1.7, 1.8, 1.6], "Pt from the precursor alone, with no sink for its carbon": [0, 0, 0, 0, 0, 0.0062, 0.0076], "Pt from the precursor alone, if its residues can form solids, and its carbon graphite, with no barrier": [0, 0.097, 10, 140, 1400, 9400, 38000], "C left in broken ligands by its first dose": [14, 10, 8.2, 9.2, 8.1, 5.5, 4.2], "at_100_°C_where_the_cycles_give_no_growth": {"left_on_each_nm2": {"CO*": 4.3, "NH*": 1.9, "CH*": 1.6, "CH2C*": 0.21}}}, "r²SCAN+rVV10": {"outcomes": {"50 to 125 °C": "no growth of Pt, with solid C favoured", "150 to 250 °C": "self-limited growth, with solid C favoured", "275 to 650 °C": "self-limited growth"}, "°C": [100, 150, 200, 250, 300, 350, 400], "Pt in a cycle": [0.013, 0.31, 0.28, 0.87, 1.8, 1.9, 1.9], "Pt from the precursor alone, with no sink for its carbon": [0, 0, 0, 0, 0, 0.046, 0.16], "Pt from the precursor alone, if its residues can form solids, and its carbon graphite, with no barrier": [0, 0.28, 4.6, 66, 580, 3700, 17000], "C left in broken ligands by its first dose": [14, 14, 8.9, 11, 11, 9.6, 6.6], "at_125_°C_where_the_cycles_give_no_growth": {"left_on_each_nm2": {"CO*": 7.2, "H*": 1.5, "NH*": 1.0, "CH*": 0.22}, "most_limiting_step": "CO* → CO(g), in the dose and purge of Pt(acac)2. Its barrier on the bare face is 2.15 eV. Made ten times faster both ways, it raises the growth a few cycles later from 0.094 to 0.22, the most of 34 tried that pile up no residue. Over the last 20 of 200 more cycles the mean growth is 0.18 with that haste, and 0.095 without."}}, "optB88-vdW": {"outcomes": {"50 to 100 °C": "no growth of Pt, with solid C favoured", "125 to 275 °C": "self-limited growth, with solid C favoured", "300 to 375 °C": "self-limited growth", "400 to 650 °C": "unlimited growth, with solid C favoured"}, "°C": [100, 150, 200, 250, 300, 350, 400], "Pt in a cycle": [0.04, 0.43, 1.0, 2.9, 5.5, 4.9, 4.4], "Pt from the precursor alone, with no sink for its carbon": [0, 0.0085, 0, 0, 0.048, 0.55, 1.2], "Pt from the precursor alone, if its residues can form solids, and its carbon graphite, with no barrier": [0, 0.018, 0.24, 39, 320, 6200, 60000], "C left in broken ligands by its first dose": [15, 14, 8.6, 9.8, 9.4, 6.2, 4.0], "at_100_°C_where_the_cycles_give_no_growth": {"left_on_each_nm2": {"CH*": 1.9, "N*": 1.7, "NH*": 1.2, "CH2C(O)CHC(CH)O*": 1.1}, "most_limiting_step": "CH3C(O)CHC(CH2)O* + H* → acac*, in the dose and purge of N2H4. Its barrier on the bare face is 0.99 eV. Made ten times faster both ways, it raises the growth a few cycles later from 0.04 to 0.075, the most of 38 tried that pile up no residue. Over the last 20 of 200 more cycles the mean growth is 0.081 with that haste, and 0.039 without."}}, "RPBE": {"outcomes": {"50 to 650 °C": "no growth of Pt"}, "°C": [100, 150, 200, 250, 300, 350, 400], "Pt in a cycle": [0, 0, 0, 0, 0, 0, 0], "Pt from the precursor alone, with no sink for its carbon": [0, 0, 0, 0, 0, 0, 0], "Pt from the precursor alone, if its residues can form solids, and its carbon graphite, with no barrier": [0, 0, 0, 0, 0, 0, 0], "C left in broken ligands by its first dose": [0, 0, 0, 0, 0, 0, 0], "at_400_°C_where_the_cycles_give_no_growth": {"left_on_each_nm2": {"N*": 2.5}}}, "rev-vdW-DF2, if every adsorbate crowds every other": {"50 to 200 °C": "no growth of Pt, with solid C favoured", "225 to 250 °C": "no growth of Pt", "275 °C": "self-limited growth, with solid C favoured", "300 °C": "self-limited growth", "325 °C": "no growth of Pt", "350 to 650 °C": "self-limited growth"}}, "one_simulated_cycle": {"about": "Cycle 3 of rev-vdW-DF2's simulation at 375 °C, on each nm². Only the largest amounts are given.", "doses": [{"dose": "Pt(acac)2", "gases_given_off_less_taken_up": {"H2(g)": 7.4, "CO(g)": 5.7, "HCN(g)": 4.3, "Pt(acac)2(g)": -1.7, "Hacac(g)": 0.55, "C2H2(g)": 0.07, "CH2CO(g)": 0.0073}, "left_after_its_purge": {"C*": 3.8, "C2*": 0.055}}, {"dose": "N2H4", "gases_given_off_less_taken_up": {"H2(g)": 2900000, "N2H4(g)": -1500000, "N2(g)": 1400000, "NHNH(g)": 140000, "NH3(g)": 27000, "HCN(g)": 3.9, "C2H4(g)": 0.077}, "left_after_its_purge": {"N*": 4.3}}]}, "simulated_window_up_to_400_°C": {"rev-vdW-DF2": "325 to 400 °C", "r²SCAN+rVV10": "275 to 400 °C", "optB88-vdW": "300 to 375 °C", "RPBE": "none", "agreement": "The functionals disagree on whether there is one.", "rev-vdW-DF2, if every adsorbate crowds every other": "300 and 350 to 400 °C", "rev-vdW-DF2, if the steps whose tops weren't found have no barrier": "325 to 400 °C", "what the precursor's own deposition leaves of each window if its carbon can also become graphite with no barrier": {"rev-vdW-DF2": "none", "r²SCAN+rVV10": "none", "optB88-vdW": "none"}, "caveat": "Within rev-vdW-DF2's window, a long dose of the precursor by itself favours solid C. It might go on decomposing on that solid, which the model can't show, so a real window may end far lower.", "solids_within_a_cycle": "At 375 °C rev-vdW-DF2 favours solid C after Pt(acac)2, by 1.08 eV an atom. The model keeps such atoms on top, for another dose to remove, so a real film may be less pure, or that solid.", "self-limited growth, without the window's other conditions": {"rev-vdW-DF2": "125 to 400 °C", "r²SCAN+rVV10": "150 to 400 °C", "optB88-vdW": "125 to 375 °C", "RPBE": "none"}}}